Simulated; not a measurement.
{"formula": "BaFe2(PO4)2", "space_group": "P1", "property": "piezoelectric response", "method": {"name": "r²SCAN+U (U = 2.5 eV on Fe), from the Berry phases and stresses of strained cells, the Born charges and the vibrations at Γ, at 0 K, with those charges from Berry phases, and with the electronic permittivity in HSE06, in its magnetic order", "program": "dft", "known_error": "In our tests of r²SCAN on three crystals like wurtzite, d₃₃ was 2 to 20% from the measured one, and a soft crystal's coefficients, or those whose electrons' and atoms' parts largely cancel, can be much further off; none of those tests was on a magnet."}, "notes": ["Perturbation theory here doesn't take r²SCAN with spin, so the electronic permittivity, on which k² and g rest in part, is HSE06's. In our tests HSE06's electronic permittivity was 5% below the measured one in MnO, and 7 to 25% below PBEsol+U's in four oxides.", "The coefficients are the independent ones of one domain, in Voigt's notation, with x along a and y in the plane of a and b. e is for a held strain, and d for a free crystal.", "The remaining notes are on the crystal's structure and ground state.", "In our tests on oxides, the gap in r²SCAN with a U missed measured ones by 0.5 eV on average, and was about as often too wide as too narrow.", "r²SCAN+U can choose the wrong magnetic order, or give one to a crystal that really has none.", "With a U, an order of the d orbitals can distort a crystal far more than it really does."], "structure": {"cell": {"a": 4.882, "b": 4.887, "c": 8.27, "alpha": 73.25, "beta": 73.7, "gamma": 60.16}, "sites": [["Ba", "1a", 0, 0, 0], ["Fe", "1a", 0.1728, 0.1665, 0.4898], ["Fe", "1a", 0.8265, 0.8405, 0.5106], ["P", "1a", 0.4232, 0.4301, 0.7279], ["P", "1a", 0.5822, 0.5792, 0.2728], ["O", "1a", 0.1552, 0.4438, 0.6528], ["O", "1a", 0.2579, 0.853, 0.3394], ["O", "1a", 0.3497, 0.3614, 0.9215], ["O", "1a", 0.4347, 0.7567, 0.6679], ["O", "1a", 0.5769, 0.2495, 0.3419], ["O", "1a", 0.6369, 0.6411, 0.0791], ["O", "1a", 0.7536, 0.1609, 0.665], ["O", "1a", 0.8579, 0.5733, 0.3352]], "relaxed_in": "r²SCAN+U (U = 2.5 eV on Fe)", "starting_structure": "a calculated one from the Materials Project"}, "values": {"largest_longitudinal_e_C_per_m2": 0.3, "largest_longitudinal_d_pC_per_N": 4.0, "largest_shear_d_pC_per_N": 9.5, "size_of_hydrostatic_d_pC_per_N": 0.6, "largest_longitudinal_g_mV_m_per_N": 42.9, "largest_thickness_coupling_k2_percent": 0.6, "largest_shear_thickness_coupling_k2_percent": 2.9, "largest_clamped_film_e31f_C_per_m2": 0.43, "largest_harvesting_figure_GPa": 2.1, "e_C_per_m2": {"e11": 0.15, "e12": -0.05, "e13": -0.01, "e14": 0.05, "e15": 0.05, "e16": -0.08, "e21": -0.04, "e22": -0.03, "e23": -0.04, "e24": -0.23, "e25": -0.03, "e26": 0.21, "e31": 0.05, "e32": -0.06, "e33": -0.02, "e34": -0.07, "e35": -0.08, "e36": -0.02}, "d_pC_per_N": {"d11": 1.4, "d12": -0.8, "d13": -0.6, "d14": 2.2, "d15": 1.3, "d16": -1.9, "d21": -0.6, "d22": 0.4, "d23": -0.4, "d24": -7.6, "d25": -0.5, "d26": 5.3, "d31": 0.4, "d32": -0.3, "d33": -0.3, "d34": -1.9, "d35": -1.9, "d36": -0.3}}, "ground_state": {"method": "r²SCAN+U", "program": "dft", "energy_above_hull_meV_per_atom": 0, "magnetic_order": "antiferromagnetic"}, "notes_on_the_results": {"notes": ["Elastic constants, with the atoms free and no field: C₁₁ = 181, C₁₂ = 72.2, C₁₃ = 43.9, C₂₂ = 192, C₂₃ = 44.3, C₃₃ = 72.6, C₄₄ = 35.7, C₅₅ = 40.9 and C₆₆ = 49.7 GPa, among others.", "The longitudinal e is largest in size along (x, y, z) = (−0.35, 0.81, 0.47), at −0.30 C/m². Of that, −0.03 comes from the electrons with the atoms held, and −0.27 from the atoms' shifts, to which the vibration at 956 cm⁻¹ (59% O and 41% P, by kinetic energy) gives −0.20.", "A plate's most nearly longitudinal thickness vibration has a coupling k² of up to 0.6%, with the plate's normal along (x, y, z) = (−0.23, 0.67, 0.70). Along it, the static permittivity with the cell held is 10.0, and the stiffness against stretching is 125 GPa. A shear thickness vibration's k² is up to 2.9%, with the normal along (x, y, z) = (−0.13, 0.99, 0.00). Its motion is along (x, y, z) = (−0.44, −0.08, 0.90), with an e of 0.29 C/m² in size and a stiffness at zero field of 31.5 GPa. The static permittivity along that normal is 10.2.", "In a film that its substrate holds in the plane, the transverse coefficient e₃₁,f, which is the charge on its faces for a stretch in the plane, is up to 0.43 C/m² in size, with the film's normal along (x, y, z) = (−0.54, 0.77, 0.34). With that normal, e₃₁,f is +0.43 C/m² for a stretch along (x, y, z) = (0.57, 0.63, −0.53), against −0.06 for one across that. Of the +0.43, +0.03 comes from the electrons with the atoms held, and +0.40 from the atoms' shifts, to which the vibration at 956 cm⁻¹ (59% O and 41% P, by kinetic energy) gives +0.36. The harvesting figure e₃₁,f²/ε is up to 2.1 GPa, with the normal along (x, y, z) = (−0.54, 0.77, 0.35), where the film's relative permittivity is 10.3.", "In size, the largest longitudinal d is 4.0 pC/N, along (x, y, z) = (−0.31, 0.78, 0.54). The largest voltage coefficient g of a plate with electrodes on its faces, which is d over the free crystal's permittivity, both along its normal, is 42.9 mV m/N, along (x, y, z) = (−0.27, 0.78, 0.57). The largest shear coefficient of any cut is 9.5 pC/N in size, with the field along (x, y, z) = (−0.14, 0.99, 0.00), and the shear in a plane that contains the field. The hydrostatic coefficient, which is the polarisation that an equal pressure on all sides gives, is 0.6 pC/N in size.", "For comparison, the crystal was relaxed again and calculated wholly in PBEsol, with a U of 3.5 eV on Fe. Its volume there is 1.3% smaller. That gives a largest longitudinal e of 0.37 C/m² and d of 5.5 pC/N. That relaxation, and any run in PBEsol with phonons or Berry phases, count in this record's times, but not in its values.", "The remaining notes are on the crystal's structure and ground state.", "The crystal's relaxation began in space group R-3 with 13 atoms in the primitive cell, and didn't keep that symmetry."]}, "run_times": {"this_property": ["r²SCAN+U finite-difference Γ-point phonons with their ground state (26 atoms, 36 k-points, spin-polarised): 3.1 h on 16 vCPUs (AMD EPYC).", "r²SCAN+U single point with Berry-phase polarisation, 92 runs (26 atoms, 45 k-points, spin-polarised): 77 s to 2.8 min each on 16 vCPUs (AMD EPYC), summing to 3.1 h.", "HSE06 single point (26 atoms, 12 k-points, spin-polarised): 6.7 min on 16 vCPUs (AMD EPYC).", "HSE06 DFPT permittivity and Born charges with their ground state (26 atoms, 12 k-points, spin-polarised): 22 min on 32 vCPUs (AMD EPYC).", "PBEsol+U single point, 2 runs (26 atoms, 36 k-points, spin-polarised): 12 to 18 s each on 16 vCPUs (AMD EPYC).", "PBEsol+U search for the lowest filling of the orbitals (26 atoms, 12 k-points, spin-polarised, light settings): 24 s on 4 vCPUs (AMD EPYC).", "PBEsol+U relaxation, 2 runs (26 atoms, spin-polarised): 39 s (36 k-points, 8 steps) and 58 s (128 k-points, 2 steps) on 16 vCPUs (AMD EPYC).", "PBEsol+U single point with band energies, 2 runs (26 atoms, 128 k-points, spin-polarised): 51 s (bands at 32 k-points) and 92 s (bands at 136 k-points) on 16 vCPUs (AMD EPYC).", "PBEsol+U DFPT Γ-point phonons, permittivity and Born charges with their ground state (26 atoms, 54 k-points, 96-point k-mesh for the field's response in a reduced basis, spin-polarised): 2.2 h on 16 vCPUs (AMD EPYC).", "PBEsol+U single point with Berry-phase polarisation, 13 runs (26 atoms, 45 k-points, spin-polarised): 60 to 88 s each on 16 vCPUs (AMD EPYC), summing to 17 min.", "Together these used 155 vCPU-hours."]}}